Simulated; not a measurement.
{"formula": "Na3Y3ThTe8", "space_group": "R-3m", "property": "orbital make-up of the electronic states", "method": {"name": "r²SCAN+rVV10, with Löwdin's projections of the states", "program": "our DFT code", "known_error": "In our tests on 61 crystals, our DFT code and VASP agreed within 0.05 eV on a centre and 1 point on a share nine times in ten, but another choice of orbitals often changes a share by 10 to 60% of itself, and typically moves a centre by 0.1 eV, or by 0.3 for an early metal's d and 0.7 for a metal's p."}, "notes": ["Our DFT code projects the states on free atoms' orbitals, made orthogonal by Löwdin's method, and our own script averages over energy, so counts and shares are approximate.", "A shell's centre is the mean energy of the middle 80% of its filled states, over all its element's atoms, and its marks are the means around their 10% and 90% points. Its count includes its share of the bonds, so a formally empty shell has one too.", "Energies are from the valence-band top, and states are counted down to −12 eV, or −17 for Y 4d, Th 6d, Te 5s and Te 5p. A shell may have gaps between its marks, so its centre is a mean and needn't be a level. Weight in a distant band can pull a mark far out, and the centre too.", "The shares of the highest filled and the lowest empty state are means over any states that are degenerate with them. Those within 0.3 eV can differ, since a flatter band nearby can outweigh that state.", "In reality the 5f states of Th are much changed by spin–orbit coupling and by correlation, which are left out, so their figures are only a rough guide.", "The rest of the states lies in shells that aren't named, such as most elements' outer s, or in no orbital, as between the atoms. Most metals' empty p shells aren't projected on, so their neighbours' counts and shares take in part of that weight.", "The d shells of Y and Th are wide enough to take in part of the neighbours' states, so their weight in the filled states can be too high.", "The f shell of Th is empty in the free atom, so its count is mixed in from other states, and its weight in the filled states depends much on the projection.", "These states are calculated without spin–orbit coupling, which would split Te 5p, Th 5f and Th 6d.", "The remaining notes are on the crystal's structure and ground state.", "The gap in r²SCAN+rVV10 is typically 20 to 30% too narrow, by our tests.", "With spin–orbit coupling a gap in r²SCAN+rVV10 is usually too narrow, so it needn't be nearer the real one than the gap without."], "values": {"filled_shells": {"Y 4d": {"electrons_per_atom": 1.8, "centre_eV": null, "lower_mark_eV": null, "upper_mark_eV": -1.0}, "Th 6d": {"electrons_per_atom": 2.4, "centre_eV": null, "lower_mark_eV": null, "upper_mark_eV": -1.2}, "Th 5f": {"electrons_per_atom": 0.6, "centre_eV": -0.91, "lower_mark_eV": -3.3, "upper_mark_eV": -0.2}, "Te 5s": {"electrons_per_atom": 1.7, "centre_eV": -10.09, "lower_mark_eV": -10.5, "upper_mark_eV": -9.3}, "Te 5p": {"electrons_per_atom": 4.7, "centre_eV": -1.67, "lower_mark_eV": -2.9, "upper_mark_eV": -0.6}}, "shares_within_0.3_eV_of_the_valence_band_top_percent": {"Te 5p": 88, "Th 5f": 7, "Y 4d": 2, "Th 6d": 1, "the rest": 2}, "shares_within_0.3_eV_of_the_conduction_band_bottom_percent": {"Y 4d": 54, "Th 6d": 25, "Te 5p": 10, "Th 5f": 2, "Te 5s": 1, "the rest": 9}, "shares_of_the_highest_filled_state_percent": {"Te 5p": 90, "Th 5f": 9, "the rest": 1}, "shares_of_the_lowest_empty_state_percent": {"Y 4d": 54, "Th 6d": 28, "Te 5p": 9, "Te 5s": 1, "the rest": 8}}, "structure": {"cell": {"a": 8.821, "c": 22.218}, "sites": [["Na", "9d", 0.5, 0, 0.5], ["Y", "9e", 0.5, 0, 0], ["Th", "3a", 0, 0, 0], ["Te", "6c", 0, 0, 0.2546], ["Te", "18h", 0.1633, 0.8367, 0.587]], "relaxed_in": "r²SCAN+rVV10", "starting_structure": "a calculated one from the Alexandria database"}, "ground_state": {"method": "r²SCAN+rVV10", "program": "our DFT code", "energy_above_hull_meV_per_atom": 19, "magnetic_order": "none"}, "notes_on_the_results": {"notes": ["Part of Y 4d lies far down, among the s bands, which pull its lower mark down to −8.5 eV, and can pull its centre too, which comes out at −2.36 eV, so neither is given as a value.", "Part of Th 6d lies far down, among the s bands, which pull its lower mark down to −9.1 eV, and can pull its centre too, which comes out at −2.63 eV, so neither is given as a value."]}, "run_times": {"this_property": ["Our DFT code, r²SCAN+rVV10 single point with density of states (15 atoms, 4×4×4 k-mesh, 8×8×8 k-mesh for the density of states): 51 s on 16 vCPUs (Intel Xeon)."]}}